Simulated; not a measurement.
{"formula": "Y2Mo2O7", "space_group": "I4_1/a", "property": "infrared spectrum", "method": {"name": "PBEsol+U (U = 4.38 eV on Mo), from the harmonic vibrations at Γ and the Born charges", "program": "dft", "known_error": "In our tests of r²SCAN on 200 measured infrared and Raman lines of 41 crystals, half of the frequencies were within 1.6% and nine in ten within 7%, soft ones worst, but no intensity was compared with a measurement; none of those tests was in PBEsol+U."}, "notes": ["By symmetry, the optical modes are 4Ag + 5Bg + 6Eg, seen in Raman spectra alone; 10Au + 11Eu, seen in infrared spectra alone; and 10Bu, seen in neither.", "The lines are at their harmonic, transverse frequencies. Stability away from Γ wasn't calculated. Only some are described one by one, mostly the strongest. Intensities are areas, averaged over directions and for a mole of the formula as it's written. A relative one has the largest as 100, and is null where symmetry forbids the line. Brackets give the direction of the field that is absorbed. Only the main shares of the kinetic energy are given. A line with no motion named may still stretch bonds.", "The remaining notes are on the crystal's structure and ground state.", "The gap in r²SCAN+U may be too narrow, but a U on Mo or W can also open a gap in a crystal that is really a metal.", "r²SCAN+U can choose the wrong magnetic order, or give one to a crystal that really has none.", "With a U, an order of the d orbitals can distort a crystal far more than it really does."], "values": {"infrared_active_lines": 21, "strongest_line_cm-1": 382, "its_intensity_km_per_mol": 2816, "total_intensity_km_per_mol": 12956, "highest_polar_longitudinal_frequency_cm-1": 687, "lines": [{"frequency_cm-1": 67, "symmetry": "Eu (⊥ c)", "relative_intensity": 4, "raman_active": false, "kinetic_energy": "Y 94%"}, {"frequency_cm-1": 119, "symmetry": "Eu (⊥ c)", "relative_intensity": 15, "raman_active": false, "kinetic_energy": "Y 56%, Mo 31%"}, {"frequency_cm-1": 229, "symmetry": "Eu (⊥ c)", "relative_intensity": 24, "raman_active": false, "kinetic_energy": "Mo 49%, O 47%"}, {"frequency_cm-1": 316, "symmetry": "Eu (⊥ c)", "relative_intensity": 20, "raman_active": false, "kinetic_energy": "O 73%, Mo 20%"}, {"frequency_cm-1": 368, "symmetry": "Au (∥ c)", "relative_intensity": 63, "raman_active": false, "kinetic_energy": "O 57%, Mo 30%"}, {"frequency_cm-1": 382, "symmetry": "Eu (⊥ c)", "relative_intensity": 100, "raman_active": false, "kinetic_energy": "O 77%"}, {"frequency_cm-1": 452, "symmetry": "Eu (⊥ c)", "relative_intensity": 60, "raman_active": false, "kinetic_energy": "O 79%, Mo 20%", "motion": "stretches Mo–O"}, {"frequency_cm-1": 536, "symmetry": "Eu (⊥ c)", "relative_intensity": 78, "raman_active": false, "kinetic_energy": "O 91%", "motion": "stretches Mo–O"}, {"frequency_cm-1": 545, "symmetry": "Au (∥ c)", "relative_intensity": 39, "raman_active": false, "kinetic_energy": "O 90%", "motion": "stretches Mo–O"}, {"frequency_cm-1": 736, "symmetry": "Eg", "relative_intensity": null, "raman_active": true, "kinetic_energy": "O 100%", "motion": "stretches Mo–O"}], "all_absorbing_lines_cm-1": [67, 96, 119, 122, 151, 165, 175, 176, 229, 248, 261, 276, 316, 368, 382, 436, 452, 468, 536, 545, 610], "their_relative_intensities": [4, 12, 15, 4, 5, 5, 2, 0, 24, 5, 4, 0, 20, 63, 100, 5, 60, 14, 78, 39, 1]}, "structure": {"origin_choice": 2, "cell": {"a": 7.288, "c": 10.278}, "sites": [["Y", "8c", 0, 0, 0], ["Mo", "8d", 0, 0, 0.5], ["O", "4a", 0, 0.25, 0.125], ["O", "8e", 0, 0.25, 0.413], ["O", "16f", 0.2102, 0.0337, 0.6334]], "relaxed_in": "r²SCAN+U (U = 2.7 eV on Mo)", "starting_structure": "a measured one from the Crystallography Open Database"}, "ground_state": {"method": "r²SCAN+U", "program": "dft", "energy_above_hull_meV_per_atom": 0, "magnetic_order": "ferromagnetic"}, "notes_on_the_results": {"notes": ["Perturbation theory here doesn't take r²SCAN+U with spin, so the crystal was relaxed again in PBEsol+U, with a U of 4.38 eV on Mo. These results are for that crystal, and the structure that is given is the one from which it began. The new cell is 1.4% smaller, and its gap on the k-mesh is 0.99 eV.", "The Born charges, as means over directions and each element's atoms, are 3.95 for Y, 5.30 for Mo and −2.64 for O.", "The remaining notes are on the crystal's structure and ground state.", "The crystal's relaxation began in space group Fd-3m with 22 atoms in the primitive cell, and didn't keep that symmetry."]}, "run_times": {"this_property": ["PBEsol+U single point, 4 runs (22 atoms, spin-polarised): from 17 s (3×3×3 k-mesh, light settings) to 48 s (4×4×4 k-mesh) on 4 vCPUs (Intel Xeon), summing to 2.1 min.", "PBEsol+U single point (22 atoms, 6×6×6 k-mesh, spin-polarised): 24 s on 16 vCPUs (Intel Xeon).", "PBEsol+U search for the lowest filling of the orbitals, 2 runs (22 atoms, 2×2×2 k-mesh, spin-polarised, light settings): 9 to 81 s each on 4 vCPUs (Intel Xeon).", "PBEsol+U relaxation, 3 runs (22 atoms, spin-polarised): from 12 s (4×4×4 k-mesh, 2 steps) to 84 s (4×4×4 k-mesh, 9 steps) on 16 vCPUs, summing to 2.3 min.", "PBEsol+U single point with band energies, 3 runs (22 atoms, 5×5×5 k-mesh, spin-polarised): from 14 s (bands at 83 k-points) to 18 s (bands at 17 k-points) on 16 vCPUs, summing to 48 s.", "PBEsol+U DFPT Γ-point phonons, permittivity and Born charges with their ground state (22 atoms, 108 k-points, 192-point k-mesh for the field's response in a reduced basis, spin-polarised): 17 min on 16 vCPUs (AMD EPYC).", "Together these used 5.7 vCPU-hours."]}}